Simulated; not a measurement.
{"formula": "CaLa2VO6", "space_group": "R-3", "property": "band gap", "method": {"name": "HSE06, without phonons or spin–orbit coupling", "program": "dft", "known_error": "In our tests on seven magnetic oxides of Ti or V, HSE06's gap was 0.9 to 2.2 eV wider than the measured one."}, "notes": ["The least direct gap is taken within one spin.", "HSE06's band edges were sought on its k-mesh, at points where the ground state's bands lie at or near their edges, and where its own levels pointed to a narrower gap. So a place that symmetry doesn't fix is usually taken from those bands, and is only rough.", "Excitations within a partly filled d shell can absorb light far below this gap.", "Coordinates of k are in the reciprocal axes of the conventional cell.", "The remaining notes are on the crystal's structure and ground state.", "r²SCAN+U can choose the wrong magnetic order, or give one to a crystal that really has none.", "A U can give moments to a compound with one d electron that really has none, as it does the metal SrVO₃, and VO₂, whose ions really pair."], "structure": {"cell": {"a": 5.837, "c": 13.515}, "sites": [["Ca", "3a", 0, 0, 0], ["La", "6c", 0, 0, 0.2589], ["V", "3b", 0, 0, 0.5], ["O", "18f", 0.0361, 0.4231, 0.2478]], "relaxed_in": "r²SCAN+U (U = 1 eV on V)", "starting_structure": "a calculated one from the Alexandria database"}, "values": {"band_gap_eV": 2.85, "gap_type": "indirect", "valence_top_at": "near k = (0.61, −0.36, 0.22)", "conduction_bottom_at": "Γ", "least_direct_gap_eV": 2.94, "least_direct_gap_at": "near k = (0.32, 0.14, 0.25)", "sizes_of_the_largest_moments_within_atomic_spheres_μB": {"V": 0.79}}, "ground_state": {"method": "r²SCAN+U", "program": "dft", "energy_above_hull_meV_per_atom": 47, "band_gap_eV": 1.26, "magnetic_order": "ferromagnetic"}, "notes_on_the_results": {"notes": ["Both edges belong to the majority spin."]}, "run_times": {"this_property": ["HSE06 single point with band energies (10 atoms, 4×4×4 k-mesh, bands at 2 k-points, spin-polarised): 30 s on 16 vCPUs (AMD EPYC)."]}}